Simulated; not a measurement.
{"material": "amorphous Si₆₄C₁₉H₁₀N₇ at 2.044 g/cm³", "family": "covalent amorphous films", "design": {"base": "Si", "second": "H", "second_percent": 10, "third": "N", "third_percent": 7, "fourth": "C", "fourth_percent": 19, "packing": 84}, "nominal_atomic_percent": {"C": 19.0, "H": 10.0, "N": 7.0, "Si": 64.0}, "method": "One cell of this glass, which learned potentials quenched from the melt and DFT then relaxed. One cell's values scatter about the glass's. Springs hindered gas molecules from forming while it was hot, and where there is Si they also hinder any O from bonding to C or H. The density is an input. So fast a quench leaves far more dangling bonds than a real film has, and the composition may really crystallise or unmix. VASP then calculated the cells in r²SCAN+rVV10 at one k-point, without spin. A cell counts as relaxed if no force is over 0.15 eV/Å. A learned potential proposes how the ions follow a strain or a field, and directions in which it slides are pinned. That can leave one cell's modulus a fifth too high. The moduli are Voigt's averages, an upper bound. Neighbours are counted within 0.4 Å of the sum of their covalent radii but not across four-membered rings, and their means are over the atoms other than hydrogen. The mean bond length averages each kind of bond's median, and leaves out bonds to hydrogen. The formation energy is from the elements' crystals and molecules, whose runs had their own cutoff and k-meshes, with no correction. The electrons' responses are plain r²SCAN's. The spectrum is of independent electrons on a finer mesh, with the empty bands raised by HSE06's shift. The index is at 633 nm, from ε∞ in a finite field, with that spectrum's dispersion. A defect's absorption can pull a cell's index below √ε∞.", "check_against_measurements": {"summary": "Against measurements on deposited films, at their measured densities, this method's mean error, and its root-mean-square error in a change, were: Young's modulus 15% high and 31% (9 cases, and 4 with no value); index 31% high and 76% (10 cases, and 7 with no value); dielectric constant κ 4% low and 23% (13 cases, and 1 with no value). Over amorphous materials of all sorts, they were 1% high and 2% for 50 bond lengths, and 1% high and 13% for 53 coordination numbers. The index did no better than predicting no change. No formation energy or thermal conductivity was compared.", "properties": {"Young's modulus": {"bar": "missed, with an error in a change of 31%, against a bar of 22% and 143% for predicting no change", "least_change_taken_as_resolved": "37%"}, "dielectric constant κ": {"bar": "missed, with an error in a change of 23%, against a bar of 15% and 40% for predicting no change", "least_change_taken_as_resolved": "27%"}, "mean bond length": {"bar": "missed, with an error in a change of 2.7% among films, against a bar of 2% and 22% for predicting no change", "least_change_taken_as_resolved": "4%"}, "mean coordination number": {"bar": "missed, with an error in a change of 13% (15% among films), against a bar of 10% and 69% for predicting no change", "least_change_taken_as_resolved": "17%"}}, "failed": {"refractive index": "an error in a change of 76%, against a bar of 3.5% and 18% for predicting no change"}}, "atoms_in_the_cell": {"C": 20, "H": 11, "N": 7, "Si": 67}, "density_g_per_cm3": 2.044, "youngs_modulus_gpa": 92.691, "mean_coordination": 3.798, "mean_bond_length_angstrom": 2.112, "formation_energy_ev_per_atom": 0.132, "pressure_gpa": -5.412, "bulk_modulus_gpa": 42.758, "shear_modulus_gpa": 40.701, "failures": [], "structure_from_the_learned_potential": {"cubic_cell_side_angstrom": 12.192, "positions_angstrom": {"C": [[3.967, 1.777, 5.02], [7.161, 3.603, 5.23], [2.73, 2.225, 2.234], [5.932, 2.443, 2.39], [6.532, 5.531, 2.014], [3.18, 2.022, 11.312], [11.641, 4.614, 7.524], [1.672, 12.181, 9.535], [5.891, 1.126, 10.005], [2.061, 3.989, 6.12], [4.412, 11.253, 8.411], [4.901, 10.971, 5.565], [2.015, 11.927, 6.432], [6.206, 1.199, 6.979], [7.096, 3.545, 11.751], [1.843, 3.99, 9.289], [3.418, 1.904, 8.067], [5.075, 4.169, 6.888], [2.582, 9.232, 6.918], [7.665, 3.324, 8.657]], "H": [[8.975, 2.329, 1.233], [11.681, 11.068, 12.019], [3.875, 6.607, 2.471], [10.518, 7.012, 5.097], [10.157, 3.824, 1.409], [11.531, 9.223, 2.595], [5.909, 6.171, 5.038], [0.016, 6.508, 2.598], [8.586, 2.303, 3.315], [11.921, 10.107, 10.006], [12.043, 7.449, 0.363]], "N": [[4.476, 4.381, 3.848], [4.384, 4.329, 1.011], [0.429, 1.911, 7.645], [3.973, 11.31, 11.323], [5.581, 6.639, 8.73], [6.779, 0.705, 4.324], [4.888, 3.874, 9.684]], "Si": [[8.501, 6.332, 7.088], [5.08, 8.062, 11.871], [3.656, 2.994, 6.497], [6.649, 3.047, 7.006], [8.075, 5.219, 11.51], [7.384, 11.775, 3.116], [6.288, 0.888, 1.289], [9.346, 0.813, 10.757], [11.902, 6.21, 1.169], [4.227, 2.683, 3.352], [4.974, 0.853, 8.357], [11.559, 0.362, 12.088], [5.59, 4.727, 5.179], [0.788, 10.593, 9.1], [10.878, 3.772, 5.932], [0.864, 3.123, 4.879], [9.38, 2.308, 8.889], [6.08, 3.862, 1.118], [4.686, 5.379, 2.425], [6.541, 10.233, 6.299], [10.914, 1.7, 7.089], [2.588, 8.751, 8.796], [8.056, 1.969, 0.129], [8.657, 4.79, 5.218], [7.689, 12.173, 7.163], [3.192, 11.07, 9.795], [1.827, 0.888, 7.903], [3.065, 3.229, 0.642], [4.539, 9.682, 4.209], [11.839, 0.814, 2.218], [5.943, 10.108, 8.67], [0.955, 10.339, 6.736], [4.391, 10.121, 0.356], [3.554, 10.856, 6.797], [2.196, 0.943, 4.943], [3.568, 10.739, 2.348], [0.983, 3.587, 7.667], [10.942, 9.822, 5.79], [3.136, 8.014, 5.623], [6.881, 6.892, 0.696], [10.332, 9.564, 3.419], [10.789, 4.194, 9.175], [1.317, 1.264, 10.918], [9.735, 5.23, 1.143], [0.933, 7.275, 9.633], [3.377, 2.977, 9.643], [6.895, 9.534, 3.954], [7.356, 12.008, 9.599], [0.907, 2.917, 2.499], [8.372, 8.172, 2.74], [8.238, 5.83, 2.97], [9.89, 11.906, 3.475], [5.056, 8.028, 9.495], [0.091, 6.422, 7.486], [8.56, 5.015, 9.093], [0.475, 3.533, 10.522], [5.413, 0.586, 5.385], [2.462, 5.715, 8.839], [4.761, 5.205, 8.49], [0.946, 4.308, 0.534], [4.7, 0.748, 11.499], [2.101, 0.418, 2.635], [6.361, 2.999, 10.056], [9.891, 12.03, 5.964], [7.192, 2.33, 3.824], [10.444, 7.567, 6.495], [2.137, 5.911, 6.345]]}}, "structure_relaxed_by_dft": {"cubic_cell_side_angstrom": 12.192, "positions_angstrom": {"C": [[3.971, 1.806, 5.017], [7.177, 3.567, 5.24], [2.751, 2.238, 2.217], [5.941, 2.413, 2.397], [6.589, 5.483, 2.053], [3.184, 2.005, 11.293], [11.643, 4.6, 7.538], [1.617, 12.148, 9.51], [5.899, 1.089, 10.006], [2.073, 4.017, 6.128], [4.376, 11.229, 8.412], [4.865, 10.971, 5.558], [2.021, 12.007, 6.37], [6.191, 1.179, 6.979], [7.125, 3.509, 11.766], [1.895, 4.029, 9.268], [3.426, 1.899, 8.062], [5.103, 4.179, 6.902], [2.407, 9.311, 6.942], [7.699, 3.29, 8.662]], "H": [[8.971, 2.259, 1.26], [11.725, 11.053, 12.015], [3.926, 6.643, 2.473], [10.633, 7.007, 5.097], [10.223, 3.744, 1.444], [11.514, 9.181, 2.542], [5.982, 6.164, 5.062], [0.013, 6.4, 2.696], [8.601, 2.27, 3.326], [11.213, 10.705, 9.512], [12.043, 7.491, 0.534]], "N": [[4.505, 4.399, 3.851], [4.422, 4.338, 1.013], [0.435, 1.923, 7.653], [3.965, 11.258, 11.309], [5.779, 6.578, 8.76], [6.771, 0.674, 4.333], [4.92, 3.847, 9.68]], "Si": [[8.654, 6.27, 7.113], [5.291, 8.083, 11.898], [3.675, 3.009, 6.507], [6.658, 3.014, 7.015], [8.138, 5.184, 11.57], [7.343, 11.741, 3.115], [6.254, 0.85, 1.276], [9.358, 0.786, 10.777], [11.921, 6.197, 1.242], [4.243, 2.699, 3.355], [4.964, 0.823, 8.362], [11.593, 0.352, 12.063], [5.62, 4.719, 5.187], [0.382, 10.808, 8.922], [10.91, 3.744, 5.947], [0.889, 3.148, 4.862], [9.411, 2.277, 8.93], [6.111, 3.838, 1.138], [4.727, 5.396, 2.426], [6.519, 10.231, 6.278], [10.923, 1.673, 7.111], [1.94, 9.054, 8.856], [8.047, 1.909, 0.155], [8.691, 4.722, 5.209], [7.684, 12.162, 7.129], [3.125, 10.959, 9.778], [1.828, 0.89, 7.9], [3.093, 3.239, 0.624], [4.497, 9.696, 4.193], [11.855, 0.835, 2.192], [5.917, 10.095, 8.62], [0.845, 10.517, 6.622], [4.337, 10.083, 0.352], [3.498, 10.872, 6.793], [2.206, 0.99, 4.9], [3.455, 10.669, 2.34], [1.003, 3.599, 7.668], [10.88, 9.859, 5.67], [3.1, 8.052, 5.774], [6.994, 6.872, 0.766], [10.301, 9.559, 3.325], [10.814, 4.171, 9.197], [1.312, 1.278, 10.869], [9.79, 5.15, 1.178], [0.955, 7.168, 9.773], [3.396, 2.964, 9.629], [6.838, 9.48, 3.955], [7.368, 11.965, 9.575], [0.922, 2.941, 2.481], [8.348, 8.106, 2.745], [8.29, 5.757, 2.996], [9.861, 11.912, 3.412], [5.571, 7.968, 9.63], [0.089, 6.409, 7.592], [8.584, 4.983, 9.144], [0.522, 3.569, 10.521], [5.384, 0.589, 5.381], [2.543, 5.766, 8.84], [4.844, 5.19, 8.512], [0.987, 4.349, 0.527], [4.677, 0.707, 11.478], [2.103, 0.422, 2.609], [6.388, 2.958, 10.067], [9.865, 12.059, 5.902], [7.198, 2.296, 3.824], [10.51, 7.601, 6.482], [2.089, 5.935, 6.378]]}}, "run_times": ["melt and quenches on learned NEPs in LAMMPS, and an anneal on PET-MAD-S 1.6, 6 runs (105 to 108 atoms): 7,854 to 8,297 s each on 4 vCPUs (AMD EPYC).", "r²SCAN+rVV10 relaxation in VASP, 6 runs (105 to 108 atoms): 601 to 1,022 s each on 16 vCPUs (AMD EPYC).", "r²SCAN response to a field in VASP, 2 runs (106 atoms): 2,432 to 3,316 s each on 16 vCPUs (AMD EPYC).", "r²SCAN response to a field in VASP (again, by damped steps, as the Born charges had missed their sum rule) (106 atoms): 9,460 s on 16 vCPUs (AMD EPYC).", "r²SCAN+rVV10 force constants in VASP, 2 runs (106 atoms): 659 to 1,065 s each on 16 vCPUs (AMD EPYC).", "r²SCAN+rVV10 elastic constants in VASP, 6 runs (105 to 108 atoms): 1,157 to 2,055 s each on 16 vCPUs (AMD EPYC).", "HSE06 levels in VASP, 4 runs (106 to 108 atoms): 121 to 1,079 s each on 16 vCPUs (AMD EPYC).", "r²SCAN optical spectrum in VASP, 4 runs (106 to 108 atoms): 512 to 825 s each on 16 vCPUs (AMD EPYC).", "r²SCAN response to a field in VASP, with no result, 2 runs: 95 to 96 s each on 16 vCPUs (AMD EPYC)."]}